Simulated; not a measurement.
{"material": "amorphous As₁₃Se₈₇", "nominal_atomic_percent": {"As": 13.0, "Se": 87.0}, "how_its_cells_were_made": "A learned potential (a NEP) cooled 6 melts of about 100 atoms (starting temperature 1200 K) at 0.7 K/ps, under 0.3 GPa, and another, PET-MAD, annealed them. VASP, in r²SCAN+rVV10 without spin, then relaxed each glass's atoms and volume at 0 K. The melts were cooled under a load, which was chosen to bring six trial glasses near their measured densities. So fast a quench leaves more disorder than a real glass has, and the composition may really crystallise or unmix.", "cell": "Number 6 of 6. One cell's values scatter about the glass's.", "atoms_in_the_cell": {"As": 12, "Se": 85}, "structure": {"method": "A learned potential's quench, last relaxed in r²SCAN+rVV10 by our DFT code.", "cubic_cell_side_angstrom": 14.445, "positions_angstrom": {"As": [[4.81, 11.04, 3.33], [7.84, 5.16, 1.81], [13.47, 13.1, 1.88], [2.39, 13.25, 2.67], [12.65, 10.38, 12.7], [12.21, 4.36, 4.7], [5.39, 13.27, 7.55], [2.48, 11.71, 11.64], [12.38, 2.01, 8.42], [3.0, 8.62, 12.53], [6.88, 11.54, 10.49], [11.01, 4.0, 12.52]], "Se": [[8.69, 8.0, 7.35], [13.97, 10.14, 10.68], [2.54, 12.89, 9.58], [5.82, 2.44, 9.67], [3.11, 2.02, 3.89], [2.43, 5.59, 4.36], [3.68, 12.29, 6.17], [4.94, 0.42, 3.53], [11.79, 0.59, 6.56], [13.2, 0.12, 9.69], [1.92, 13.87, 6.16], [10.07, 12.9, 11.66], [6.35, 8.82, 13.21], [3.45, 1.98, 9.09], [9.89, 9.13, 14.24], [7.31, 6.64, 10.31], [5.6, 2.69, 1.03], [14.22, 3.34, 5.58], [7.85, 7.41, 2.79], [0.78, 7.65, 12.53], [13.24, 4.61, 1.45], [10.39, 2.36, 1.67], [7.21, 13.76, 5.93], [5.57, 3.98, 7.96], [4.39, 13.97, 1.47], [4.97, 6.7, 9.78], [13.48, 1.44, 11.69], [12.99, 12.28, 5.57], [2.76, 2.69, 13.18], [12.88, 6.67, 4.99], [5.47, 4.87, 1.89], [7.15, 11.39, 2.85], [9.34, 6.7, 4.45], [10.46, 5.62, 14.23], [10.95, 8.78, 12.17], [10.17, 9.66, 6.72], [6.1, 11.1, 8.23], [9.45, 2.57, 5.74], [7.94, 11.71, 5.05], [12.52, 10.99, 9.06], [12.29, 9.12, 7.56], [11.37, 7.41, 3.37], [9.76, 13.2, 1.56], [13.92, 4.33, 10.34], [1.13, 4.47, 1.66], [8.08, 13.97, 0.1], [0.79, 7.36, 8.84], [5.29, 8.19, 0.76], [3.99, 10.08, 1.27], [5.1, 2.93, 13.21], [1.86, 7.8, 3.37], [0.23, 12.48, 7.16], [3.33, 9.77, 10.46], [10.12, 0.55, 3.1], [12.33, 13.73, 14.27], [4.46, 12.55, 12.81], [5.8, 13.57, 11.21], [3.98, 6.47, 11.88], [2.28, 0.64, 10.5], [13.81, 10.54, 4.09], [8.85, 12.65, 9.68], [14.22, 9.11, 14.07], [3.5, 6.16, 6.3], [1.45, 1.06, 2.53], [8.27, 8.64, 9.66], [13.18, 6.19, 9.07], [13.31, 4.79, 12.56], [5.79, 2.65, 5.99], [13.62, 1.14, 5.06], [2.02, 4.8, 13.94], [7.96, 10.4, 13.78], [14.42, 14.35, 13.16], [7.53, 3.68, 4.84], [8.12, 5.54, 13.91], [12.34, 10.99, 2.33], [9.31, 0.4, 12.75], [10.31, 5.31, 10.6], [2.19, 5.58, 8.19], [1.07, 12.26, 0.91], [12.58, 2.35, 0.8], [2.58, 9.2, 5.02], [4.94, 9.15, 4.82], [10.76, 4.28, 6.67], [9.0, 3.66, 9.51], [10.3, 1.72, 9.65]]}}, "density": {"method": "The volume that VASP's r²SCAN+rVV10 gave after the learned potential's quench.", "known_error": "It was about 4% under the measured density in 32 chalcogenide glasses and films.", "g_per_cm3": 4.19}, "thermal_conductivity": {"method": "Calculated by the harmonic theory of Allen and Feldman, in r²SCAN+rVV10 without spin, by our plane-wave PAW DFT code. That relaxed the cell's atoms again at its volume, to 0.003 eV/Å, and found its force constants by perturbation theory, at 300 eV and Γ. They were interpolated to 4×4×4 wavevectors, with the long-ranged forces of the Born charges. A mode's diffusivity sums its couplings to the others by the heat flux, and we gave that sum's delta function a Gaussian's standard deviation of 0.35 meV, which is four spacings of the lower half of the modes. The modes have Bose–Einstein statistics, and the structure is frozen at every temperature. Anharmonicity, the long free paths of sound waves, any electrons' heat and a film's interfaces are left out.", "known_error": "It usually reads low, and it failed its check on changes. For about 35 chalcogenide glasses and films at room temperature, it gave a median of about 0.75 of the measured value, and 0.6 to 1.15 for eight in ten. Most bulk selenides read about 0.7, as did Ge₂Sb₂Te₅, the best-measured film, while one laboratory's films and two Te-rich glasses mostly read high. It followed the changes among bulk Ge–Ga–Se glasses, but among like tellurides it did worse than assuming none. Other temperatures are unchecked, and many such glasses soften or crystallise below 600 K.", "at_300_k_w_per_m_k": 0.135, "along_x_y_and_z_at_300_k_w_per_m_k": [0.155, 0.109, 0.141], "by_temperature_w_per_m_k": {"100 K": 0.124, "150 K": 0.13, "200 K": 0.133, "250 K": 0.134, "300 K": 0.135, "400 K": 0.136, "500 K": 0.136, "600 K": 0.136}}, "dielectric_response": {"method": "Perturbation theory in r²SCAN+rVV10 by our DFT code, on one shifted k-point, with the ions' part from the harmonic modes at Γ. One soft mode can dominate that part in a cell.", "known_error": "These weren't checked against measurements, and defect levels in a quenched cell's gap can inflate them. In 99 chalcogenide cells the electronic constant was a median 6% above that of a method in VASP, and the static one 9%.", "electronic_dielectric_constant": 7.16, "static_dielectric_constant": 8.53, "mean_born_charges_e": {"As": 1.62, "Se": -0.23}}, "run_times": ["r²SCAN+rVV10 relaxation, perturbation theory with a field and Allen–Feldman sums in our DFT code (97 atoms): 974 s on 16 vCPUs (AMD EPYC)."]}